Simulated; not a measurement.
{"property": "formation energy and charge levels of a defect in a 2D semiconductor or insulator", "host": "monolayer PtS₂ (1T)", "formula": "PtS2", "defect": "Pd on a site of Pt", "symbol": "Pd_Pt", "series": ["Atoms on a site of Pt, in monolayer PtS₂, with what is put in changing", "Monolayers with Pd on the site of a cation, with the host changing"], "method": "Plane-wave PAW DFT in our DFT code, on a free-standing monolayer that repeats only in its plane, with no symmetry and no vibrations. r²SCAN+rVV10 made 60 rough relaxations in a cell of 36 sites at one k-point, from different sites, remade bonds, random moves and net spins, and from the lowest neutral shapes among 120 relaxations in the learned potential PET-MAD and in another. r²SCAN+rVV10 relaxed the lowest few at each charge in the main cell of 75 sites at Γ, and HSE06, which has no dispersion here, relaxed the lowest few of those, and each charge's shape at the next. r²SCAN+rVV10 also tried HSE06's lowest. rev-vdW-DF2 relaxed only r²SCAN+rVV10's lowest, or failing that HSE06's. Each of these three functionals has its own lattice, which is held. Forces were brought under 0.025 eV/Å. The charges from −2 to +2 were tried. The screened hybrid is a single point on HSE06's structure. It is r²SCAN with a share of exact exchange that follows the sheet's calculated screening, from 7% at short range to 100% at long range. Spin–orbit coupling is only in the values that name it, which are single points with any moment along the normal. Each listed charge's lowest state in the main cell was tested by our DFT code's search for lower electronic states. A charged cell is corrected to a lone defect by our own form of the dielectric-slab correction (after Komsa and others, Phys. Rev. X 4, 031044), with r²SCAN+rVV10's static polarisabilities and the far atoms' potentials.", "lab_check_and_known_error": "This kind missed its lab check for levels, sites and ionisation energies, and passed it for the type of doping. The levels were measured by tunnelling in Mo and W dichalcogenides on substrates, while these sheets are free, and are themselves uncertain by 0.1 to 0.35 eV. With spin–orbit shifts added, HSE06's one-electron levels missed 21 measured depths by 0.30 eV on average (14% of the gap, against a mark of 10%), mostly by being shallower, and ordered 87% of clearly different pairs rightly. Its charge transition levels missed 12 by 0.29 eV (15%), the screened hybrid's by 0.27 (14%), and both ordered only 55% rightly. HSE06 had the measured type of doping in 24 of 26 cases, and the site, shape or spin in 10 of 14, some of them measured on thicker crystals, and two hosts' ionisation energies missed by 3% on average. Before doubtful measurements were set aside those were 25 of 29, 10 of 15 and, for three hosts, 6%. No formation energy was checked against a measurement. In r²SCAN+rVV10, and mostly in Mo and W dichalcogenides, a cell about twice as large moved formation energies and levels by 0.02 eV on average (under 1% of the mean energy or gap), though a shallow carrier's can move by 0.2. In that functional VASP repeated 49 formation energies to 0.02 eV on average (0.7% of their mean size), and 99 levels to under 0.01 eV (0.3% of the gap). In 59 cases from across this kind, a search with three times the starts found an HSE06 state that was over 0.1 eV lower (4% of a typical gap) at 10 of 195 charges, by up to 0.85 eV, though at none in a Mo or W dichalcogenide.", "definitions": "A defect counts as named while its guests stay near their sites and no other atom leaves its own by most of a bond. Other defects of the same atoms, such as swaps, weren't searched in full. Charge transition levels are thermodynamic, between the lowest shapes and spins found at each charge, and include the weakly screened energy of charging a sheet in vacuum. Of the band gaps, only the screened hybrid's and G₀W₀'s have that energy too, so a level just beyond another method's edge (a negative depth) can be inside a free sheet's gap. The screened hybrid's depths can be a few tenths of an eV too large, as its gap is mostly wider than G₀W₀'s and lacks spin–orbit coupling. A substrate or a dielectric would narrow the gap, and make donors and acceptors shallower. A carrier spreads over the cell if its mean weight on the outer half of the atoms is over 60% of that on all. A charge that is only such a carrier isn't counted, and a method that doesn't hold a charge has no value for its levels. A defect that is positive at mid-gap acts as a donor, and one that is negative as an acceptor, while a neutral one may still be a deep trap. There two charges are given where a level lies within 0.1 eV, and a neutral defect's spread carrier counts as given up. The screening length is 2π times the in-plane polarisability. One-electron levels are Kohn–Sham eigenvalues above that method's valence band, aligned by the far atoms with no charge correction. They're among the ten bands on either side of the last filled one, less those that spread over the cell. Without spin or spin–orbit coupling each holds two electrons. HSE06's solid reservoirs have r²SCAN+rVV10's cells, which are scaled to its own minimum unless they hold layers, chains or molecules. In a limit that is rich in one of the host's elements, the monolayer sets the other's, and no further compound is considered. A method in which the monolayer is unstable against its elements has no such limits. Heights count from the bent sheet, and nearest atoms are in Å from the defect's middle, with z along the normal. Moments are Hirshfeld's. A small v is a vacancy.", "notes": ["HSE06 suits metals poorly, so its formation energies that rest on metallic Pt are less sure, though the levels don't rest on that. In HSE06, r²SCAN+rVV10 and rev-vdW-DF2 that metal has a cohesion of about 4.9, 6.1 and 5.9 eV an atom.", "HSE06 suits metals poorly, so its formation energies that rest on metallic Pd are less sure, though the levels don't rest on that. In HSE06, r²SCAN+rVV10 and rev-vdW-DF2 that metal has a cohesion of about 3.0, 4.4 and 4.0 eV an atom.", "In r²SCAN+rVV10 the level to the charge +2 lies well inside the valence band, and isn't listed.", "At the charge +1, r²SCAN+rVV10 didn't hold a further hole at the defect.", "In HSE06 the level to the charge -2 lies well inside the conduction band, and isn't listed."], "host_values": {"lattice_constants_Å": {"HSE06": [3.525], "r²SCAN+rVV10": [3.524], "rev-vdW-DF2": [3.551]}, "bonds_in_HSE06_Å": {"Pt–S": [2.38]}, "band_gap_eV": {"HSE06": 2.69, "screened hybrid": 3.16, "r²SCAN+rVV10": 2.06, "rev-vdW-DF2": 1.76, "r²SCAN+rVV10 with spin–orbit coupling": 2.02, "G₀W₀ from r²SCAN, on HSE06's structure": 3.03}, "valence_band_from_the_vacuum_eV": {"HSE06": -7.02, "screened hybrid": -7.26, "r²SCAN+rVV10": -6.68, "rev-vdW-DF2": -6.56, "r²SCAN+rVV10 with spin–orbit coupling": -6.6}, "static_screening_length_in_r²SCAN+rVV10_Å": 37.1, "carriers_trapped_by_the_perfect_sheet": {"about": "In the same cells and methods, the sheet with no defect was searched for a pair of holes or of electrons that traps itself, from joined atoms and broken bonds, and in HSE06 for a single carrier, from a few distortions. A positive depth means that they are lower trapped than in the band, and a negative one that the state is metastable. No barrier to trapping was calculated, and none of this was checked against a measurement.", "states": [{"carriers": "an electron", "structure_in_HSE06": "No bond is made or broken. The largest moment is 0.37 μB, on Pt.", "transition": "(0/-1)", "below_the_conduction_band_eV": {"HSE06": -0.29, "screened hybrid": 0.0}}, {"carriers": "a hole", "structure_in_HSE06": "No bond is made or broken. The largest moment is 0.27 μB, on S.", "transition": "(+1/0)", "above_the_valence_band_eV": {"HSE06": -0.38}}]}, "formation_energy_eV_per_formula_unit": {"HSE06": -1.43, "r²SCAN+rVV10": -1.1, "rev-vdW-DF2": -0.99}}, "formation_energy_when_neutral_eV": {"from fcc Pd and fcc Pt": {"HSE06": 0.8, "r²SCAN+rVV10": 0.6, "rev-vdW-DF2": 0.52}, "on the two limits": "They are lower bounds, since a guest's own compounds with the host's elements may form first, which can raise them by several eV.", "Pt-rich, with Pd from fcc Pd": {"HSE06": 0.8, "r²SCAN+rVV10": 0.6, "rev-vdW-DF2": 0.52}, "S-rich, with Pd from fcc Pd": {"HSE06": -0.64, "r²SCAN+rVV10": -0.5, "rev-vdW-DF2": -0.47}}, "charge_with_the_Fermi_level_at_mid_gap": {"HSE06": "0", "screened hybrid": "0", "r²SCAN+rVV10": "0", "rev-vdW-DF2": "0"}, "charges_stable_within_the_gap": {"HSE06": [0, -1], "screened hybrid": [0, -1]}, "charge_transition_levels": [{"transition": "(0/-1)", "from_the_vacuum_eV": {"HSE06": -4.59, "screened hybrid": -4.59, "r²SCAN+rVV10": -4.55, "rev-vdW-DF2": -4.58, "r²SCAN+rVV10 with spin–orbit coupling": -4.54}, "above_the_valence_band_eV": {"HSE06": 2.43, "screened hybrid": 2.68, "r²SCAN+rVV10": 2.13, "rev-vdW-DF2": 1.98, "r²SCAN+rVV10 with spin–orbit coupling": 2.05}, "below_the_conduction_band_eV": {"HSE06": 0.26, "screened hybrid": 0.48, "r²SCAN+rVV10": -0.07, "rev-vdW-DF2": -0.22, "r²SCAN+rVV10 with spin–orbit coupling": -0.04}}], "agreement_of_the_methods": "HSE06, r²SCAN+rVV10 and rev-vdW-DF2 agree on the sign of the formation energy from the elements, and span 0.28 eV, or 35% of the largest. HSE06, screened hybrid, r²SCAN+rVV10 and rev-vdW-DF2 agree on its charge at mid-gap. From the vacuum, the 4 functionals' (0/-1) levels span 0.04 eV, or 1% of HSE06's gap.", "states": [{"charge": 0, "method": "HSE06", "net_spin_μB": 0, "structure": "One Pd lies on a site of Pt, with 6 S at 2.37 Å.", "Bader_charges_e": ["Pd +0.57"], "one_electron_levels_in_the_gap_eV": {"HSE06": ["2.48 (×2): empty, 62% on S, 22% on Pd, 16% on Pt"], "r²SCAN+rVV10 with spin–orbit coupling": ["1.76 (×4): empty"]}, "nearest_atoms": ["Pd 0.00 0.00 0.00", "S 0.00 2.03 1.23", "S 1.76 1.02 -1.23", "S 1.76 -1.02 1.23", "S -1.76 -1.02 1.22", "S 0.00 -2.03 -1.23", "S -1.76 1.02 -1.23", "Pt 1.76 -3.05 0.00", "Pt 3.52 0.00 0.00", "Pt -1.76 -3.05 0.00", "Pt -3.52 0.00 0.00", "Pt -1.76 3.05 0.00", "Pt 1.76 3.05 0.00"]}, {"charge": -1, "method": "HSE06", "net_spin_μB": 1, "structure": "One Pd lies on a site of Pt, with 6 S at 2.37 (×4) and 2.58 (×2) Å.", "largest_moments_μB": ["Pd 0.40", "S 0.20", "S 0.20"], "Bader_charges_e": ["Pd +0.55"], "one_electron_levels_in_the_gap_eV": {"HSE06": ["0.08 (×2): up, filled, 82% on S, 16% on Pt", "0.21: up, filled, 77% on S, 20% on Pt", "1.48: up, filled, 67% on S, 25% on Pd, 8% on Pt", "0.01: down, filled, 78% on S, 17% on Pt", "0.14 (×2): down, filled, 81% on S, 16% on Pt", "0.52: down, filled, 79% on S, 16% on Pt"], "r²SCAN+rVV10 with spin–orbit coupling": ["0.01 (×2): filled", "0.03: filled", "0.11 (×2): filled", "0.25: filled", "0.40: filled", "1.52: filled"]}, "charge_correction_eV": 0.82, "nearest_atoms": ["Pd 0.00 0.00 0.00", "S -0.04 2.04 1.19", "S 1.79 0.99 -1.19", "S -1.79 -0.99 1.19", "S 0.03 -2.04 -1.19", "S 1.91 -1.10 1.34", "S -1.91 1.10 -1.34", "Pt 1.76 3.04 0.00", "Pt -1.76 -3.04 0.00", "Pt -1.78 3.06 -0.03", "Pt 1.78 -3.06 0.03", "Pt 3.54 -0.01 0.03", "Pt -3.54 0.01 -0.03"]}], "run_times": ["r²SCAN+rVV10 single point in our DFT code (36 atoms): 13 s on 4 vCPUs (AMD EPYC).", "r²SCAN+rVV10 rough relaxations of the search, up to eight in turn, in our DFT code, 15 runs (36 atoms): 23 to 680 s each on 4 vCPUs (AMD EPYC, Intel Xeon).", "relaxations with a learned potential, and not DFT (36 atoms): 2 s on one shared H100.", "relaxations with the learned potential PET-MAD, and not DFT (36 atoms): 56 s on 16 vCPUs (AMD EPYC).", "r²SCAN+rVV10 single point in our DFT code, 5 runs (75 atoms): 23 to 73 s each on 16 vCPUs (AMD EPYC).", "r²SCAN+rVV10 relaxation in our DFT code, 7 runs (75 atoms): 42 to 143 s each on 16 vCPUs (AMD EPYC, Intel Xeon).", "HSE06 single point in our DFT code (75 atoms): 12 s on one H200.", "HSE06 relaxation in our DFT code, 7 runs (75 atoms): 9 to 18 s each on one H200.", "HSE06 search for a lower electronic state in our DFT code, 2 runs (75 atoms): 18 to 34 s each on one H200.", "r²SCAN+rVV10 search for a lower electronic state in our DFT code, 4 runs (75 atoms): 107 to 342 s each on 16 vCPUs (AMD EPYC, Intel Xeon).", "screened hybrid single point in our DFT code (75 atoms): 20 s on one H200.", "screened hybrid single point with a search for a lower electronic state in our DFT code, 3 runs (75 atoms): 29 to 58 s each on one H200.", "rev-vdW-DF2 single point in our DFT code (75 atoms): 12 s on 16 vCPUs (AMD EPYC).", "rev-vdW-DF2 relaxation with a search for a lower electronic state in our DFT code, 3 runs (75 atoms): 32 to 124 s each on 16 vCPUs (AMD EPYC).", "r²SCAN+rVV10 spin–orbit single point in our DFT code (75 atoms): 12 s on one H200.", "r²SCAN+rVV10 spin–orbit single point with a search for a lower electronic state in our DFT code, 2 runs (75 atoms): 15 to 19 s each on one H200.", "HSE06 search for a lower electronic state in our DFT code (75 atoms): 28 s on one H100.", "r²SCAN+rVV10 spin–orbit single point with a search for a lower electronic state in our DFT code (75 atoms): 23 s on one H100."]}